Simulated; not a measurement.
{"formula": "C18H13Cl2NO3", "space_group": "P-1", "property": "refractive index and optical absorption", "method": {"name": "r²SCAN+rVV10 by independent particles, moved to HSE06's gap, without excitons, local fields, phonons or spin–orbit coupling", "program": "dft", "known_error": "In our tests on three crystals of molecules or rare-gas atoms the refractive index was 6 to 9% too high, partly because their relaxed cells are denser than the measured ones."}, "notes": ["Local fields, which are strong in a molecule or a molecular ion, would lower the index most along its bonds, and can halve the birefringence, though they hardly changed a carbonate's.", "The onsets rest on HSE06's gap, which is too narrow in such crystals, and leave out excitons, which lower a real edge and so take back much of that error, or reverse it. In our two tests, that gap lay 0.3 and 0.4 eV above the measured edge of absorption.", "Coordinates of k are in the reciprocal axes of the conventional cell.", "The remaining notes are on the crystal's structure and ground state.", "In a crystal of molecules, the gap in r²SCAN+rVV10 was typically 35 to 45% narrower than by G₀W₀ in our tests."], "structure": {"cell": {"a": 7.085, "b": 9.224, "c": 13.114, "alpha": 108.39, "beta": 91.65, "gamma": 108.6}, "sites": [["C", "2i", 0.0209, 0.1408, 0.418], ["C", "2i", 0.0192, 0.9666, 0.2345], ["C", "2i", 0.0124, 0.4516, 0.7314], ["C", "2i", 0.0944, 0.034, 0.3443], ["C", "2i", 0.0909, 0.5312, 0.8506], ["C", "2i", 0.1326, 0.9886, 0.8032], ["C", "2i", 0.1343, 0.8209, 0.6216], ["C", "2i", 0.2063, 0.0458, 0.9184], ["C", "2i", 0.213, 0.8844, 0.7307], ["C", "2i", 0.2245, 0.8037, 0.9732], ["C", "2i", 0.2534, 0.9748, 0.9886], ["C", "2i", 0.3198, 0.2251, 0.0803], ["C", "2i", 0.3873, 0.3853, 0.1627], ["C", "2i", 0.404, 0.5243, 0.1368], ["C", "2i", 0.4451, 0.4005, 0.2698], ["C", "2i", 0.4569, 0.3078, 0.6776], ["C", "2i", 0.4812, 0.6769, 0.2167], ["C", "2i", 0.4767, 0.4463, 0.6512], ["H", "2i", -0.0171, 0.4854, 0.9007], ["H", "2i", 0.0172, 0.6789, 0.2929], ["H", "2i", 0.0818, 0.1925, 0.5034], ["H", "2i", 0.0846, 0.8876, 0.1793], ["H", "2i", 0.1275, 0.5306, 0.2873], ["H", "2i", 0.1218, 0.5013, 0.6835], ["H", "2i", 0.2328, 0.5175, 0.8714], ["H", "2i", 0.3353, 0.8548, 0.7598], ["H", "2i", 0.3576, 0.5139, 0.0546], ["H", "2i", 0.3963, 0.1881, 0.6155], ["H", "2i", 0.4294, 0.2919, 0.2894], ["H", "2i", 0.4296, 0.4347, 0.5686], ["H", "2i", 0.4895, 0.7831, 0.196], ["O", "2i", 0.1249, 0.7035, 0.8758], ["O", "2i", 0.2456, 0.2059, 0.9775], ["O", "2i", 0.2814, 0.76, 0.0429], ["N", "2i", 0.3271, 0.0912, 0.0901], ["Cl", "2i", 0.23, 0.689, 0.5317], ["Cl", "2i", 0.2924, 0.9878, 0.3906]], "relaxed_in": "r²SCAN+rVV10", "starting_structure": "a measured one from the Crystallography Open Database"}, "values": {"refractive_index_at_long_wavelengths": 1.84, "electronic_permittivity": 3.37, "refractive_index_at_589_nm": 1.91, "refractive_index_at_589_nm_by_polarisation": {"at 35° from a": 1.62, "at 20° from b": 1.96, "at 38° from c": 2.12}, "birefringence_at_long_wavelengths": 0.404, "birefringence_at_589_nm": 0.496, "abbe_number": 14, "onset_of_direct_absorption_at_1_per_μm_eV": 3.65, "onset_above_band_gap_eV": 0.04, "onset_of_direct_absorption_at_10_per_μm_eV": 3.65, "direct_absorption_at_589_nm_per_μm": 0, "efficiency_of_an_ideal_solar_cell_0.5_μm_thick_by_direct_absorption_percent": 0.7}, "ground_state": {"method": "r²SCAN+rVV10", "program": "dft", "energy_above_hull_meV_per_atom": 272, "magnetic_order": "none"}, "notes_on_the_results": {"notes": ["Every transition is moved up by 0.70 eV, which makes the least direct gap 3.65 eV, as in HSE06. The band gap in HSE06 is 3.61 eV, and without phonons nothing is absorbed between the two.", "The transition across r²SCAN+rVV10's least direct gap, at a point near k = (0.15, −0.35, 0.05), is weak: its Kane energy 2|p|²/m is 0.86 eV, as a mean over polarisations. The first transition at that point whose mean Kane energy is 1 eV or more lies 1.82 eV higher. But absorption is strong just above that gap, so the transition across the least direct gap doesn't describe the edge.", "Some polarisation reaches 1 per μm at 3.65 eV, and at 4.22 eV all of them do, a spread of 0.57 eV. The first polarisation lies at 28° from c and the last at 20° from a, 84° apart. In between, the strongest absorption falls back to 0.59 per μm, at 4.08 eV.", "Up to 11 eV, the mean ε₂, smoothed by 0.1 eV, has 5 peaks, of which the lowest in energy and the most prominent are 3.3 at 3.8 eV, 3.1 at 4.3 eV, 3.7 at 5.5 eV and 4.1 at 6.0 eV.", "The remaining notes are on the crystal's structure and ground state.", "Its volume ends 8% smaller than in the measured structure from which it began. The calculation leaves out thermal and zero-point expansion."]}, "run_times": {"this_property": ["HSE06 single point with band energies (74 atoms, 12 k-points, bands at 8 k-points): 50 s on 32 vCPUs (Intel Xeon).", "r²SCAN+rVV10 single point with independent-particle optics (74 atoms, 24 k-points, 12-point k-mesh for the optics, 304 bands, k·p interpolation between the k-points): 1.7 min on 16 vCPUs (Intel Xeon).", "r²SCAN+rVV10 single point with independent-particle optics (74 atoms, 24 k-points, 1 k-point for the optics, 105 empty bands): 74 s on 16 vCPUs (Intel Xeon).", "Together these used 74 vCPU-minutes."]}}